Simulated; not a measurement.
{"title": "GaBr leaving (*P)₂(*PH)GaBr, on bare GaP(110) (after 1 HBr)", "sort": "desorption of a product", "process": "chemical etching, by neutral molecules or atoms in a vacuum, with no ions, light or solvent", "equation": "(*P)₂(*PH)GaBr → the surface without it + GaBr(g)", "notation": "A star marks an atom that is bound to the rest of the solid, a dot a dangling bond, and (g) one molecule or atom in the gas.", "surface": "bare GaP(110). The surface had already been through *Ga + *P + HBr(g) → *Ga–Br + *P–H. Each earlier step gave the lowest such product that a search found, whatever its barrier.", "series": [{"series": "A surface atom desorbs with its end groups (the earlier steps: 1 × HBr on one cation; what leaves with it: Br)", "what_changes": "the surface and its site", "here": "bare GaP(110); Ga"}, {"series": "A surface atom desorbs with its end groups (the surface: bare GaP(110); the earlier steps: 1 × HX on one Ga; what leaves with it: X; the atom: Ga)", "what_changes": "the halogen X", "here": "Br"}], "method": {"slab": "The slab was cut from the bulk crystal, with 5 atomic layers and a bare, relaxed back. The lowest 2 are held. For this record DFT relaxed all but the 24 held atoms of the slab's 62 (Ga₃₀P₃₀HBr), in a periodic cell of 11.53 by 10.87 Å at 90° (1.25 nm²) that is 25 Å high.", "dft": "Plane-wave PAW DFT, with a cutoff of 510 eV (around which the plane waves fade out), a 2×2 mesh of k-points shifted from Γ by 0.5 and 0.5 of a step, Gaussian smearing of 0.01 eV and a dipole correction. Each gas is one molecule in a box, at the same cutoff. Structures were converged on r²SCAN+rVV10's own forces, to 0.03 eV/Å unless a doubt says otherwise, by our optimiser, in which a learned potential only chooses the next point. Each energy is then a single point with a search for lower electronic states, magnetic ones included. The values in HSE06-D3(BJ), rev-vdW-DF2 and RPBE are such single points on r²SCAN+rVV10's structures, and not those methods' own minima or saddles. RPBE has no dispersion term, so can put a state that dispersion binds, as it does a large adsorbed molecule, far too high.", "search": "Paths were searched with the potential PET-MAD (PET-MAD-S 1.6, learned from r²SCAN without spin), with D3(BJ) added. From 1 choice of reacting atoms it relaxed 95 poses with the bonds half made, tried to climb from 3 of them to saddles, and drove the bonds from 10 other starts, and found 10 paths, repeats included. 3 of the lowest paths were then tried in DFT. The record gives the lowest, preferring those without side reactions. Each saddle has a negative curvature in DFT, and was followed down on both sides. A lower path, or another reaction altogether, may exist. Beside those counts, a second search from 21 new starts, with another learned potential, offered DFT two further paths. The lowest product was also sought by a second search, from new starts.", "zero_point_terms": "They are harmonic, from the vibrations of 13 atoms at and around the reacting bonds, with all the others held."}, "known_errors": ["This sort of step hasn't been checked against measurements. Where 17 saddles from the same search were set against experiments, mostly for small molecules on silicon and metals, r²SCAN+rVV10's energy from the gas was off by 0.38 eV on average (70% of their mean size), and too low in 16.", "In a random 44 steps with a whole barrier, a harder search from another seed moved that by a mean 0.04 eV (3%), and lowered no highest saddle by over 0.05 eV, but in two it found only a barrier 0.3 or 0.5 eV (5 or 48%) higher. Of eight with a partial or stray path, it lowered one by 1.05 eV (75% of those barriers' mean). Of 11 with no barrier, it gave a saddle in one. ", "Energies are electronic ones, extrapolated to no smearing, with no zero-point, thermal or entropy terms and no spin–orbit coupling. They hold for this slab and coverage, and the slab's size wasn't varied for this case.", "A surface that earlier steps prepared may not be in its lowest form. "], "doubts": ["Some of these results are doubtful; see the notes after them."], "reacting_bonds": {"mechanism_searched": "The reacting Ga atom and its Br are drawn away from every atom that holds them. They may rest on others before they desorb.", "site_and_mechanism": "directly", "bonds_to_break": ["Ga49–P43", "Ga49–P55", "Ga49–P59"]}, "outcome": "One saddle was found on the path. The step's largest rise is from the surface before the step to the products apart. The group first moves to another site (Ga49–Ga53 and Ga49–P60 formed), so the saddles are those of that move, and not of its leaving.", "values": [{"quantity": "barrier, for a move to another site", "definition": "The energy of the saddle less that of the surface before the step.", "eV": {"r²SCAN+rVV10": 3.13, "HSE06-D3(BJ)": 3.37, "rev-vdW-DF2": 2.65, "RPBE": 2.59}, "agreement": "The slab's 3 methods with dispersion span 0.72 eV, or 23% of r²SCAN+rVV10's value.", "zero_point_term_to_add_eV": {"r²SCAN+rVV10": -0.07}}, {"quantity": "reverse barrier, for a move to another site", "definition": "The energy of the saddle less that of the path's end.", "eV": {"r²SCAN+rVV10": 1.12, "HSE06-D3(BJ)": 1.25, "rev-vdW-DF2": 1.12, "RPBE": 1.26}, "agreement": "The slab's 3 methods with dispersion span 0.13 eV, or 12% of r²SCAN+rVV10's value.", "zero_point_term_to_add_eV": {"r²SCAN+rVV10": -0.02}}, {"quantity": "largest rise", "definition": "Each method's own largest rise from one state to a later one, between the reactants and the products, among the states that it calculated. In r²SCAN+rVV10 it's from the surface before the step to the products apart.", "eV": {"r²SCAN+rVV10": 3.33, "HSE06-D3(BJ)": 3.53, "rev-vdW-DF2": 2.65, "RPBE": 2.59}, "agreement": "The slab's 3 methods with dispersion span 0.88 eV, or 26% of r²SCAN+rVV10's value.", "zero_point_term_to_add_eV": {"r²SCAN+rVV10": -0.07}}, {"quantity": "reaction energy", "definition": "The energy of the products apart less that of the surface before the step. It's negative where the step releases energy. The surface after is the lowest of 2 relaxed forms.", "eV": {"r²SCAN+rVV10": 3.33, "HSE06-D3(BJ)": 3.53, "rev-vdW-DF2": 2.55, "RPBE": 1.89}, "agreement": "The slab's 3 methods with dispersion agree on the sign, and span 0.98 eV, or 29% of r²SCAN+rVV10's value. RPBE, without dispersion, has the same sign as r²SCAN+rVV10.", "zero_point_term_to_add_eV": {"r²SCAN+rVV10": -0.07}}, {"quantity": "reaction energy before anything leaves, for a move to another site", "definition": "The energy of the path's end less that of the surface before the step.", "eV": {"r²SCAN+rVV10": 2.01, "HSE06-D3(BJ)": 2.12, "rev-vdW-DF2": 1.53, "RPBE": 1.33}, "agreement": "The slab's 3 methods with dispersion agree on the sign, and span 0.59 eV, or 29% of r²SCAN+rVV10's value. RPBE, without dispersion, has the same sign as r²SCAN+rVV10.", "zero_point_term_to_add_eV": {"r²SCAN+rVV10": -0.05}}, {"quantity": "desorption energy of what leaves", "definition": "The energy of the products apart less that of the path's end. It includes the surface's relaxation afterwards, and no barrier to it was searched for.", "eV": {"r²SCAN+rVV10": 1.32, "HSE06-D3(BJ)": 1.41, "rev-vdW-DF2": 1.01, "RPBE": 0.55}, "agreement": "The slab's 3 methods with dispersion agree on the sign, and span 0.40 eV, or 30% of r²SCAN+rVV10's value. RPBE, without dispersion, has the same sign as r²SCAN+rVV10.", "zero_point_term_to_add_eV": {"r²SCAN+rVV10": -0.02}}], "notes": ["A separate search over sites and conformers found no product of this equation alone that lies more than 0.05 eV below this path's.", "In rev-vdW-DF2 the atoms' moments differ much from r²SCAN+rVV10's in the saddle.", "RPBE's values are less sure, since the program warned of the saddle (changed spin)."], "states": {"about": "All of these are r²SCAN+rVV10's, unless a key names another method. An atom's number is its place in the cell, and a bonded neighbour is any atom within about 1.3 times the sum of the covalent radii, which at a saddle can be a mere contact. Energies count from the surface before the step, with any arriving gas far away. An imaginary wavenumber is from DFT's curvature along a direction that the optimiser's model gave, so its size is a lower limit. Stiff vibrations are the harmonic ones above 1300 cm⁻¹, of the atoms around the reacting bonds alone. Atoms' moments are Hirshfeld's. A slab's gap and edges are those of the whole thin slab at its k-points, surface states and underside included, so they aren't the material's own. Those points omit Γ, so they can overstate even the slab's gap, and serve only to compare states. Where a molecule has no bound empty level, its LUMO is a state of its box. The dipole is the whole cell's, and is positive where its positive end is on top.", "in_order": [{"state": "the surface before the step", "is": "a minimum", "energy_eV": 0.0, "lengths_Å": {"Ga49–P43": 2.37, "Ga49–P55": 2.42, "Ga49–P59": 2.33}, "stiff_vibrations_per_cm": [2409], "bonded_neighbours_Å": {"P43": "Ga28 2.35, Ga39 2.35, Ga37 2.36, Ga49 2.37", "Ga49": "Br61 2.33, P59 2.33, P43 2.37, P55 2.42", "P55": "H62 1.41, Ga51 2.33, Ga40 2.37, Ga49 2.42", "P59": "Ga53 2.29, Ga49 2.33, Ga38 2.34"}, "bader_charges_e": {"P43": -0.91, "Ga49": 1.04, "P55": -0.11, "P59": -0.79}, "gap_eV": {"r²SCAN+rVV10": 1.82, "HSE06-D3(BJ)": 2.26}, "band_edges_from_the_vacuum_eV": {"r²SCAN+rVV10": {"highest_filled": -6.05, "lowest_empty": -4.23}, "HSE06-D3(BJ)": {"highest_filled": -6.3, "lowest_empty": -4.05}}, "dipole_e_Å": -0.16}, {"state": "the path's start", "is": "a minimum", "energy_eV": 0.0, "lengths_Å": {"Ga49–P43": 2.37, "Ga49–P55": 2.42, "Ga49–P59": 2.33}}, {"state": "the saddle", "is": "a saddle", "energy_eV": 3.13, "lengths_Å": {"Ga49–P43": 3.45, "Ga49–P55": 5.17, "Ga49–P59": 2.94}, "imaginary_wavenumber_per_cm": 182, "stiff_vibrations_per_cm": [2324], "bonded_neighbours_Å": {"P43": "Ga37 2.33, Ga28 2.34, Ga39 2.39", "Ga49": "Br61 2.30, P60 2.49, P59 2.94", "P55": "H62 1.43, Ga51 2.29, Ga40 2.36", "P59": "Ga53 2.32, Ga38 2.38, Ga49 2.94"}, "bader_charges_e": {"P43": -0.78, "Ga49": 0.79, "P55": -0.01, "P59": -0.55}, "moments_muB": {"cell": 2.0, "P59": 0.7, "Ga49": 0.27, "P43": 0.15, "Ga53": 0.12}, "gap_eV": {"r²SCAN+rVV10": 0.16, "HSE06-D3(BJ)": 0.5}, "dipole_e_Å": -0.03, "other_bonds_since_the_reactants": "Ga49–P60 formed"}, {"state": "the path's end", "is": "a minimum", "energy_eV": 2.01, "lengths_Å": {"Ga49–P43": 4.54, "Ga49–P55": 6.74, "Ga49–P59": 3.86}, "stiff_vibrations_per_cm": [2336], "bonded_neighbours_Å": {"P43": "P59 2.33, Ga28 2.35, Ga37 2.37, Ga39 2.53", "Ga49": "Br61 2.31, Ga53 2.53, P60 2.59", "P55": "H62 1.43, Ga51 2.30, Ga40 2.36", "P59": "P43 2.33, Ga53 2.44, Ga38 2.45"}, "bader_charges_e": {"P43": -0.66, "Ga49": 0.69, "P55": -0.02, "P59": -0.42}, "gap_eV": {"r²SCAN+rVV10": 1.55, "HSE06-D3(BJ)": 2.01}, "dipole_e_Å": -0.18, "other_bonds_since_the_reactants": "P43–P59, Ga49–Ga53 and Ga49–P60 formed"}, {"state": "the surface after the step", "is": "a minimum", "stiff_vibrations_per_cm": [2338], "bonded_neighbours_Å": {"P43": "P59 2.34, Ga28 2.35, Ga37 2.37, Ga39 2.55", "P55": "H62 1.43, Ga51 2.29, Ga40 2.36", "P59": "P43 2.34, Ga53 2.35, Ga38 2.48"}, "bader_charges_e": {"P43": -0.65, "P55": -0.03, "P59": -0.41}, "gap_eV": {"r²SCAN+rVV10": 1.66, "HSE06-D3(BJ)": 2.12}, "band_edges_from_the_vacuum_eV": {"r²SCAN+rVV10": {"highest_filled": -5.77, "lowest_empty": -4.11}, "HSE06-D3(BJ)": {"highest_filled": -6.0, "lowest_empty": -3.89}}, "dipole_e_Å": 0.05, "other_bonds_since_the_reactants": "P43–P59 formed"}, {"state": "the leaving gas", "is": "a molecule of GaBr", "bonded_neighbours_Å": {"Ga49": "Br61 2.35"}, "bader_charges_e": {"Ga49": 0.59}, "homo_lumo_gap_eV": {"r²SCAN+rVV10": 4.38, "HSE06-D3(BJ)": 4.86}}]}, "structures": {"about": "Positions in Å of the reacting groups and the atoms that hold them, with the vacuum along +z. The minima and saddles are r²SCAN+rVV10's. The slab is periodic in its plane, so two bonded atoms may be printed a cell apart.", "the path's start": "Ga28 3.83 10.85 10.07; Ga37 1.94 8.13 12.05; Ga38 1.92 13.53 12.04; Ga39 5.73 8.13 12.07; Ga40 5.76 13.63 11.91; P43 3.83 9.53 12.01; Ga49 3.67 10.93 13.92; Ga51 7.84 11.17 13.48; Ga53 0.03 11.26 13.53; P55 5.75 12.16 13.78; P59 1.91 12.44 14.11; P60 1.91 6.93 14.10; Br61 3.89 9.72 15.90; H62 5.89 13.03 14.89", "the saddle": "Ga28 3.84 10.84 10.10; Ga37 1.96 8.22 11.80; Ga38 2.00 13.44 12.02; Ga39 5.65 8.26 12.08; Ga40 5.82 13.52 12.06; P43 3.74 9.69 12.14; Ga49 1.72 9.22 14.89; Ga51 7.85 11.26 13.52; Ga53 0.11 11.05 13.56; P55 5.83 12.22 14.03; P59 2.25 11.92 13.83; P60 1.91 6.96 13.86; Br61 3.18 9.36 16.67; H62 6.45 13.28 14.76", "the path's end": "Ga28 3.82 10.89 10.03; Ga37 1.86 8.16 11.85; Ga38 2.13 13.27 12.05; Ga39 5.63 8.38 12.19; Ga40 5.89 13.54 12.09; P43 3.54 9.80 12.10; Ga49 0.43 8.68 15.21; Ga51 8.06 11.28 13.55; Ga53 0.28 10.71 13.71; P55 6.04 12.25 14.06; P59 2.62 11.39 13.53; P60 1.85 6.94 13.92; Br61 0.37 7.92 17.38; H62 6.64 13.33 14.77"}, "notes_on_the_results": {"doubts": ["The total spin changes between the path's start and the saddle. The crossing between the spin states wasn't calculated, and may lie higher or slow the step.", "The total spin changes between the saddle and the path's end. The crossing between the spin states wasn't calculated, and may lie higher or slow the step.", "The single point of the saddle has a force of 0.21 eV/Å, where the run that made its structure had 0.02.", "The program warned of the electronic state or energy of the saddle (changed spin, uncompensated moments)."]}, "run_times": ["search for the lowest product with the learned potential PET-MAD and D3(BJ), 2 runs (62 atoms): 84 to 100 s each on 16 vCPUs (Intel Xeon).", "r²SCAN+rVV10 relaxation, with the learned potential PET-MAD choosing the steps, 8 runs (60 to 62 atoms): 42 to 89 s each on 16 vCPUs (AMD EPYC, Intel Xeon).", "r²SCAN+rVV10 single point, with a search for lower electronic states, 12 runs (60 to 62 atoms): 83 to 358 s each on 16 vCPUs (AMD EPYC, AMD EPYC 9755, Intel Xeon, Intel Xeon 6975P-C).", "r²SCAN+rVV10 relaxation of a molecule in the DFT code, with the learned potential PET-MAD choosing the steps, 2 runs (2 atoms): 11 to 30 s each on 8 vCPUs (AMD EPYC, Intel Xeon).", "r²SCAN+rVV10 single point of a molecule in the DFT code, with a search for lower electronic states, 2 runs (2 atoms): 13 to 27 s each on 8 vCPUs (AMD EPYC, AMD EPYC 9755).", "relaxations with the learned potential PET-MAD and D3(BJ) (62 atoms): 45 s on 8 vCPUs (Intel Xeon).", "search for the step's paths with the learned potential PET-MAD and D3(BJ) (62 atoms): 1,491 s on 16 vCPUs (AMD EPYC).", "starts for a second search with the learned potential PET-MAD and D3(BJ) (62 atoms): 62 s on 8 vCPUs (Intel Xeon).", "searches for saddles and their ends with a learned potential, and not DFT (62 atoms): 78 s on one shared H100.", "single points on a second search's paths with the learned potential PET-MAD and D3(BJ) (62 atoms): 39 s on 4 vCPUs (Intel Xeon).", "r²SCAN+rVV10 search for saddles and their ends in the DFT code, with the learned potential PET-MAD choosing the steps (62 atoms): 4,612 s on 16 vCPUs (Intel Xeon).", "first guesses at the step's saddles with the learned potential PET-MAD and D3(BJ) (62 atoms): 127 s on 16 vCPUs (AMD EPYC).", "relaxations with a learned potential, and not DFT (60 atoms): 7 s on one shared H100.", "checks of the proposed structures with the learned potential PET-MAD and D3(BJ) (62 atoms): 15 s on 8 vCPUs (AMD EPYC).", "rev-vdW-DF2 single point of a molecule in the DFT code, with a search for lower electronic states (2 atoms): 13 s on 8 vCPUs (AMD EPYC).", "RPBE single point of a molecule in the DFT code, with a search for lower electronic states (2 atoms): 7 s on 8 vCPUs (AMD EPYC).", "HSE06-D3(BJ) single point of a molecule in the DFT code, with a search for lower electronic states (2 atoms): 13 s on 8 vCPUs (AMD EPYC).", "rev-vdW-DF2 single point, with a search for lower electronic states (62 atoms): 58 s on 16 vCPUs (AMD EPYC).", "RPBE single point, with a search for lower electronic states (62 atoms): 45 s on 16 vCPUs (AMD EPYC).", "HSE06-D3(BJ) single point, with a search for lower electronic states (62 atoms): 827 s on 16 vCPUs (Intel Xeon).", "rev-vdW-DF2 single points on 3 structures in the DFT code, with a search for lower electronic states (62 atoms): 257 s on 16 vCPUs (Intel Xeon).", "RPBE single points on 3 structures in the DFT code, with a search for lower electronic states (62 atoms): 400 s on 16 vCPUs (Intel Xeon).", "HSE06-D3(BJ) single points on 3 structures in the DFT code, with a search for lower electronic states (62 atoms): 120 s on one H100.", "r²SCAN+rVV10 force constants by finite differences in the DFT code, 4 runs (60 to 62 atoms): 1,013 to 8,732 s each on 16 vCPUs (Intel Xeon).", "r²SCAN+rVV10 force constants by finite differences in the DFT code (2 atoms): 65 s on 8 vCPUs (Intel Xeon)."]}